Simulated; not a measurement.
{"series": "A molecule breaks one of a surface atom's bonds (the proton's relay: H₂O; the surface: α-quartz SiO₂(10-10) with 7.6 vicinal silanols per nm²; the site: 1; the bond: to *O (a back bond); the atom's end groups: (OH); the atom's bonds to the solid: 3)", "what_changes": "the etchant", "about": "These values are gathered from the members' own records, and the series may have further members that aren't given here. A pair of members is compared in the methods that have both. The methods disagree on it if two put it in opposite orders, each by more than any stated margin, and it's otherwise too close to tell if one is within that margin. Signs are counted likewise. A percentage is null where the mean size is within the margin. Agreement between methods doesn't show that they're right.", "quantities": [{"quantity": "the barrier from the lowest earlier minimum on the surface to the saddle, in eV", "methods_and_checks": ["Plane-wave PAW DFT on slabs in VASP 6.6.1, with no zero-point terms. A learned potential proposed the structures, r²SCAN+rVV10 converged them, and any other method is a single point on those. Where 17 saddles from the same search were set against experiments, mostly for small molecules on silicon and metals, r²SCAN+rVV10's energy from the gas was off by 0.38 eV on average (70% of their mean size), and too low in 16. Against seven measured activation energies of eliminations from silanes, halodisilanes and germanes in the gas, r²SCAN+rVV10 with zero-point terms was off by 0.18 eV on average (8%), and missed our mark on the changes between like reactions (0.28 eV off, or about 100% of their mean size). On those molecules ωB97M-V (7%) and CCSD(T) (5%) met our marks. The highest step of one atom's removal didn't predict the measured activation energies of eight whole etches of Si and SiO₂, and missed our mark. Three of those, all by halogens or their atoms, had a stage for which no path to a stable product was found, and the other five were off by 0.8 eV on average (about 80%). These checks, and any counts of repeated searches, are from calculations in our DFT code, another code. The quickest 26 of 28 steps that were searched afresh in both codes had the same sort of outcome, though in one a search found only a part of the path. Their r²SCAN+rVV10 barriers and other energies differed by a mean 0.018 eV (under 2%), and by at most 0.05 eV but for two reaction energies (0.13 and 0.28 eV), whose searches probably found different products. The other 2 weren't compared. RPBE has no dispersion term, so can put a state that dispersion binds, as it does a large adsorbed molecule, far too high. The methods' agreement is therefore also counted without it. A value “on a cluster” is a hybrid's on the slab, corrected to the named method on a cluster that is cut from it, and so isn't independent of that hybrid's."], "members": [{"member": "HF", "note": "Its own record lists a doubt.", "r²SCAN+rVV10": 1.9, "CCSD(T) on a cluster": 2.12, "HSE06-D3(BJ)": 2.14, "rev-vdW-DF2": 1.96, "RPBE": 2.53, "ωB97M-V on a cluster": 2.02}, {"member": "H₂O", "note": "Its own record lists a doubt.", "r²SCAN+rVV10": 2.34, "CCSD(T) on a cluster": 2.55, "HSE06-D3(BJ)": 2.51, "rev-vdW-DF2": 2.4, "RPBE": 3.01, "ωB97M-V on a cluster": 2.44}], "agreement": {"margin": 0.03, "all methods but CCSD(T) on a cluster and RPBE and ωB97M-V on a cluster": {"on_each_member's_sign": {"agree": 2, "disagree": 0}, "on_each_pair's_order": {"agree": 1, "disagree": 0}}, "all methods": {"on_each_member's_sign": {"agree": 2, "disagree": 0}, "on_each_pair's_order": {"agree": 1, "disagree": 0}}, "HSE06-D3(BJ) against r²SCAN+rVV10": {"on_each_member's_sign": {"agree": 2, "disagree": 0}, "on_each_pair's_order": {"agree": 1, "disagree": 0}, "mean_difference": 0.205, "mean_absolute_difference_as_percent_of_the_mean_size": 9.7, "mean_absolute_difference_in_changes_between_members_as_percent_of_their_mean_size": 15.9}, "rev-vdW-DF2 against r²SCAN+rVV10": {"on_each_member's_sign": {"agree": 2, "disagree": 0}, "on_each_pair's_order": {"agree": 1, "disagree": 0}, "mean_difference": 0.06, "mean_absolute_difference_as_percent_of_the_mean_size": 2.8, "mean_absolute_difference_in_changes_between_members_as_percent_of_their_mean_size": 0.0}, "CCSD(T) on a cluster against r²SCAN+rVV10": {"on_each_member's_sign": {"agree": 2, "disagree": 0}, "on_each_pair's_order": {"agree": 1, "disagree": 0}, "mean_difference": 0.215, "mean_absolute_difference_as_percent_of_the_mean_size": 10.1, "mean_absolute_difference_in_changes_between_members_as_percent_of_their_mean_size": 2.3}, "RPBE against r²SCAN+rVV10": {"on_each_member's_sign": {"agree": 2, "disagree": 0}, "on_each_pair's_order": {"agree": 1, "disagree": 0}, "mean_difference": 0.65, "mean_absolute_difference_as_percent_of_the_mean_size": 30.7, "mean_absolute_difference_in_changes_between_members_as_percent_of_their_mean_size": 9.1}, "ωB97M-V on a cluster against r²SCAN+rVV10": {"on_each_member's_sign": {"agree": 2, "disagree": 0}, "on_each_pair's_order": {"agree": 1, "disagree": 0}, "mean_difference": 0.11, "mean_absolute_difference_as_percent_of_the_mean_size": 5.2, "mean_absolute_difference_in_changes_between_members_as_percent_of_their_mean_size": 4.5}}}, {"quantity": "the largest rise on the whole way from the reactants to the products, any desorption included, in eV", "methods_and_checks": ["Plane-wave PAW DFT on slabs in VASP 6.6.1, with no zero-point terms. A learned potential proposed the structures, r²SCAN+rVV10 converged them, and any other method is a single point on those. Where 17 saddles from the same search were set against experiments, mostly for small molecules on silicon and metals, r²SCAN+rVV10's energy from the gas was off by 0.38 eV on average (70% of their mean size), and too low in 16. Against seven measured activation energies of eliminations from silanes, halodisilanes and germanes in the gas, r²SCAN+rVV10 with zero-point terms was off by 0.18 eV on average (8%), and missed our mark on the changes between like reactions (0.28 eV off, or about 100% of their mean size). On those molecules ωB97M-V (7%) and CCSD(T) (5%) met our marks. The highest step of one atom's removal didn't predict the measured activation energies of eight whole etches of Si and SiO₂, and missed our mark. Three of those, all by halogens or their atoms, had a stage for which no path to a stable product was found, and the other five were off by 0.8 eV on average (about 80%). These checks, and any counts of repeated searches, are from calculations in our DFT code, another code. The quickest 26 of 28 steps that were searched afresh in both codes had the same sort of outcome, though in one a search found only a part of the path. Their r²SCAN+rVV10 barriers and other energies differed by a mean 0.018 eV (under 2%), and by at most 0.05 eV but for two reaction energies (0.13 and 0.28 eV), whose searches probably found different products. The other 2 weren't compared. RPBE has no dispersion term, so can put a state that dispersion binds, as it does a large adsorbed molecule, far too high. The methods' agreement is therefore also counted without it. A value “on a cluster” is a hybrid's on the slab, corrected to the named method on a cluster that is cut from it, and so isn't independent of that hybrid's."], "members": [{"member": "HF", "note": "Its own record lists a doubt.", "r²SCAN+rVV10": 1.9, "CCSD(T) on a cluster": 2.12, "HSE06-D3(BJ)": 2.14, "rev-vdW-DF2": 1.96, "RPBE": 2.53, "ωB97M-V on a cluster": 2.02}, {"member": "H₂O", "note": "Its own record lists a doubt. It includes the relay's own desorption. In r²SCAN+rVV10 its surface after the step lies 1.80 eV above the lowest product found, so a better way to the gas may need up to that much less.", "r²SCAN+rVV10": 3.0, "CCSD(T) on a cluster": 3.13, "HSE06-D3(BJ)": 3.1, "rev-vdW-DF2": 2.99, "RPBE": 3.06, "ωB97M-V on a cluster": 3.09}], "agreement": {"margin": 0.03, "all methods but CCSD(T) on a cluster and RPBE and ωB97M-V on a cluster": {"on_each_member's_sign": {"agree": 2, "disagree": 0}, "on_each_pair's_order": {"agree": 1, "disagree": 0}}, "all methods": {"on_each_member's_sign": {"agree": 2, "disagree": 0}, "on_each_pair's_order": {"agree": 1, "disagree": 0}}, "HSE06-D3(BJ) against r²SCAN+rVV10": {"on_each_member's_sign": {"agree": 2, "disagree": 0}, "on_each_pair's_order": {"agree": 1, "disagree": 0}, "mean_difference": 0.17, "mean_absolute_difference_as_percent_of_the_mean_size": 6.9, "mean_absolute_difference_in_changes_between_members_as_percent_of_their_mean_size": 12.7}, "rev-vdW-DF2 against r²SCAN+rVV10": {"on_each_member's_sign": {"agree": 2, "disagree": 0}, "on_each_pair's_order": {"agree": 1, "disagree": 0}, "mean_difference": 0.025, "mean_absolute_difference_as_percent_of_the_mean_size": 1.4, "mean_absolute_difference_in_changes_between_members_as_percent_of_their_mean_size": 6.4}, "CCSD(T) on a cluster against r²SCAN+rVV10": {"on_each_member's_sign": {"agree": 2, "disagree": 0}, "on_each_pair's_order": {"agree": 1, "disagree": 0}, "mean_difference": 0.175, "mean_absolute_difference_as_percent_of_the_mean_size": 7.1, "mean_absolute_difference_in_changes_between_members_as_percent_of_their_mean_size": 8.2}, "RPBE against r²SCAN+rVV10": {"on_each_member's_sign": {"agree": 2, "disagree": 0}, "on_each_pair's_order": {"agree": 1, "disagree": 0}, "mean_difference": 0.345, "mean_absolute_difference_as_percent_of_the_mean_size": 14.1, "mean_absolute_difference_in_changes_between_members_as_percent_of_their_mean_size": 51.8}, "ωB97M-V on a cluster against r²SCAN+rVV10": {"on_each_member's_sign": {"agree": 2, "disagree": 0}, "on_each_pair's_order": {"agree": 1, "disagree": 0}, "mean_difference": 0.105, "mean_absolute_difference_as_percent_of_the_mean_size": 4.3, "mean_absolute_difference_in_changes_between_members_as_percent_of_their_mean_size": 2.7}}}, {"quantity": "the saddle's energy from the gas, in eV", "methods_and_checks": ["Plane-wave PAW DFT on slabs in VASP 6.6.1, with no zero-point terms. A learned potential proposed the structures, r²SCAN+rVV10 converged them, and any other method is a single point on those. Where 17 saddles from the same search were set against experiments, mostly for small molecules on silicon and metals, r²SCAN+rVV10's energy from the gas was off by 0.38 eV on average (70% of their mean size), and too low in 16. Against seven measured activation energies of eliminations from silanes, halodisilanes and germanes in the gas, r²SCAN+rVV10 with zero-point terms was off by 0.18 eV on average (8%), and missed our mark on the changes between like reactions (0.28 eV off, or about 100% of their mean size). On those molecules ωB97M-V (7%) and CCSD(T) (5%) met our marks. The highest step of one atom's removal didn't predict the measured activation energies of eight whole etches of Si and SiO₂, and missed our mark. Three of those, all by halogens or their atoms, had a stage for which no path to a stable product was found, and the other five were off by 0.8 eV on average (about 80%). These checks, and any counts of repeated searches, are from calculations in our DFT code, another code. The quickest 26 of 28 steps that were searched afresh in both codes had the same sort of outcome, though in one a search found only a part of the path. Their r²SCAN+rVV10 barriers and other energies differed by a mean 0.018 eV (under 2%), and by at most 0.05 eV but for two reaction energies (0.13 and 0.28 eV), whose searches probably found different products. The other 2 weren't compared. RPBE has no dispersion term, so can put a state that dispersion binds, as it does a large adsorbed molecule, far too high. The methods' agreement is therefore also counted without it. A value “on a cluster” is a hybrid's on the slab, corrected to the named method on a cluster that is cut from it, and so isn't independent of that hybrid's."], "members": [{"member": "HF", "note": "Its own record lists a doubt.", "r²SCAN+rVV10": 0.42, "CCSD(T) on a cluster": 0.93, "HSE06-D3(BJ)": 0.79, "rev-vdW-DF2": 0.61, "RPBE": 1.94, "ωB97M-V on a cluster": 0.75}, {"member": "H₂O", "note": "Its own record lists a doubt.", "r²SCAN+rVV10": 1.01, "CCSD(T) on a cluster": 1.35, "HSE06-D3(BJ)": 1.26, "rev-vdW-DF2": 1.18, "RPBE": 2.53, "ωB97M-V on a cluster": 1.2}], "agreement": {"margin": 0.03, "all methods but CCSD(T) on a cluster and RPBE and ωB97M-V on a cluster": {"on_each_member's_sign": {"agree": 2, "disagree": 0}, "on_each_pair's_order": {"agree": 1, "disagree": 0}}, "all methods": {"on_each_member's_sign": {"agree": 2, "disagree": 0}, "on_each_pair's_order": {"agree": 1, "disagree": 0}}, "HSE06-D3(BJ) against r²SCAN+rVV10": {"on_each_member's_sign": {"agree": 2, "disagree": 0}, "on_each_pair's_order": {"agree": 1, "disagree": 0}, "mean_difference": 0.31, "mean_absolute_difference_as_percent_of_the_mean_size": 43.4, "mean_absolute_difference_in_changes_between_members_as_percent_of_their_mean_size": 20.3}, "rev-vdW-DF2 against r²SCAN+rVV10": {"on_each_member's_sign": {"agree": 2, "disagree": 0}, "on_each_pair's_order": {"agree": 1, "disagree": 0}, "mean_difference": 0.18, "mean_absolute_difference_as_percent_of_the_mean_size": 25.2, "mean_absolute_difference_in_changes_between_members_as_percent_of_their_mean_size": 3.4}, "CCSD(T) on a cluster against r²SCAN+rVV10": {"on_each_member's_sign": {"agree": 2, "disagree": 0}, "on_each_pair's_order": {"agree": 1, "disagree": 0}, "mean_difference": 0.425, "mean_absolute_difference_as_percent_of_the_mean_size": 59.4, "mean_absolute_difference_in_changes_between_members_as_percent_of_their_mean_size": 28.8}, "RPBE against r²SCAN+rVV10": {"on_each_member's_sign": {"agree": 2, "disagree": 0}, "on_each_pair's_order": {"agree": 1, "disagree": 0}, "mean_difference": 1.52, "mean_absolute_difference_as_percent_of_the_mean_size": 212.6, "mean_absolute_difference_in_changes_between_members_as_percent_of_their_mean_size": 0.0}, "ωB97M-V on a cluster against r²SCAN+rVV10": {"on_each_member's_sign": {"agree": 2, "disagree": 0}, "on_each_pair's_order": {"agree": 1, "disagree": 0}, "mean_difference": 0.26, "mean_absolute_difference_as_percent_of_the_mean_size": 36.4, "mean_absolute_difference_in_changes_between_members_as_percent_of_their_mean_size": 23.7}}}, {"quantity": "the adsorption energy, in eV", "methods_and_checks": ["Plane-wave PAW DFT on slabs in VASP 6.6.1, with no zero-point terms. A learned potential proposed the structures, r²SCAN+rVV10 converged them, and any other method is a single point on those. Where 17 saddles from the same search were set against experiments, mostly for small molecules on silicon and metals, r²SCAN+rVV10's energy from the gas was off by 0.38 eV on average (70% of their mean size), and too low in 16. Against seven measured activation energies of eliminations from silanes, halodisilanes and germanes in the gas, r²SCAN+rVV10 with zero-point terms was off by 0.18 eV on average (8%), and missed our mark on the changes between like reactions (0.28 eV off, or about 100% of their mean size). On those molecules ωB97M-V (7%) and CCSD(T) (5%) met our marks. The highest step of one atom's removal didn't predict the measured activation energies of eight whole etches of Si and SiO₂, and missed our mark. Three of those, all by halogens or their atoms, had a stage for which no path to a stable product was found, and the other five were off by 0.8 eV on average (about 80%). These checks, and any counts of repeated searches, are from calculations in our DFT code, another code. The quickest 26 of 28 steps that were searched afresh in both codes had the same sort of outcome, though in one a search found only a part of the path. Their r²SCAN+rVV10 barriers and other energies differed by a mean 0.018 eV (under 2%), and by at most 0.05 eV but for two reaction energies (0.13 and 0.28 eV), whose searches probably found different products. The other 2 weren't compared. RPBE has no dispersion term, so can put a state that dispersion binds, as it does a large adsorbed molecule, far too high. The methods' agreement is therefore also counted without it. A value “on a cluster” is a hybrid's on the slab, corrected to the named method on a cluster that is cut from it, and so isn't independent of that hybrid's."], "members": [{"member": "HF", "note": "Its own record lists a doubt.", "r²SCAN+rVV10": -1.47, "CCSD(T) on a cluster": -1.19, "HSE06-D3(BJ)": -1.35, "rev-vdW-DF2": -1.35, "RPBE": -0.59, "ωB97M-V on a cluster": -1.28}, {"member": "H₂O", "note": "Its own record lists a doubt.", "r²SCAN+rVV10": -1.33, "CCSD(T) on a cluster": -1.2, "HSE06-D3(BJ)": -1.26, "rev-vdW-DF2": -1.21, "RPBE": -0.48, "ωB97M-V on a cluster": -1.24}], "agreement": {"margin": 0.03, "all methods but CCSD(T) on a cluster and RPBE and ωB97M-V on a cluster": {"on_each_member's_sign": {"agree": 2, "disagree": 0}, "on_each_pair's_order": {"agree": 1, "disagree": 0}}, "all methods": {"on_each_member's_sign": {"agree": 2, "disagree": 0}, "on_each_pair's_order": {"agree": 0, "disagree": 0, "too_close_to_tell": 1}}, "HSE06-D3(BJ) against r²SCAN+rVV10": {"on_each_member's_sign": {"agree": 2, "disagree": 0}, "on_each_pair's_order": {"agree": 1, "disagree": 0}, "mean_difference": 0.095, "mean_absolute_difference_as_percent_of_the_mean_size": 6.8, "mean_absolute_difference_in_changes_between_members_as_percent_of_their_mean_size": 35.7}, "rev-vdW-DF2 against r²SCAN+rVV10": {"on_each_member's_sign": {"agree": 2, "disagree": 0}, "on_each_pair's_order": {"agree": 1, "disagree": 0}, "mean_difference": 0.12, "mean_absolute_difference_as_percent_of_the_mean_size": 8.6, "mean_absolute_difference_in_changes_between_members_as_percent_of_their_mean_size": 0.0}, "CCSD(T) on a cluster against r²SCAN+rVV10": {"on_each_member's_sign": {"agree": 2, "disagree": 0}, "on_each_pair's_order": {"agree": 0, "disagree": 0, "too_close_to_tell": 1}, "mean_difference": 0.205, "mean_absolute_difference_as_percent_of_the_mean_size": 14.6, "mean_absolute_difference_in_changes_between_members_as_percent_of_their_mean_size": 107.1}, "RPBE against r²SCAN+rVV10": {"on_each_member's_sign": {"agree": 2, "disagree": 0}, "on_each_pair's_order": {"agree": 1, "disagree": 0}, "mean_difference": 0.865, "mean_absolute_difference_as_percent_of_the_mean_size": 61.8, "mean_absolute_difference_in_changes_between_members_as_percent_of_their_mean_size": 21.4}, "ωB97M-V on a cluster against r²SCAN+rVV10": {"on_each_member's_sign": {"agree": 2, "disagree": 0}, "on_each_pair's_order": {"agree": 1, "disagree": 0}, "mean_difference": 0.14, "mean_absolute_difference_as_percent_of_the_mean_size": 10.0, "mean_absolute_difference_in_changes_between_members_as_percent_of_their_mean_size": 71.4}}}, {"quantity": "the reaction energy, in eV", "methods_and_checks": ["Plane-wave PAW DFT on slabs in VASP 6.6.1, with no zero-point terms. A learned potential proposed the structures, r²SCAN+rVV10 converged them, and any other method is a single point on those. Where 17 saddles from the same search were set against experiments, mostly for small molecules on silicon and metals, r²SCAN+rVV10's energy from the gas was off by 0.38 eV on average (70% of their mean size), and too low in 16. Against seven measured activation energies of eliminations from silanes, halodisilanes and germanes in the gas, r²SCAN+rVV10 with zero-point terms was off by 0.18 eV on average (8%), and missed our mark on the changes between like reactions (0.28 eV off, or about 100% of their mean size). On those molecules ωB97M-V (7%) and CCSD(T) (5%) met our marks. The highest step of one atom's removal didn't predict the measured activation energies of eight whole etches of Si and SiO₂, and missed our mark. Three of those, all by halogens or their atoms, had a stage for which no path to a stable product was found, and the other five were off by 0.8 eV on average (about 80%). These checks, and any counts of repeated searches, are from calculations in our DFT code, another code. The quickest 26 of 28 steps that were searched afresh in both codes had the same sort of outcome, though in one a search found only a part of the path. Their r²SCAN+rVV10 barriers and other energies differed by a mean 0.018 eV (under 2%), and by at most 0.05 eV but for two reaction energies (0.13 and 0.28 eV), whose searches probably found different products. The other 2 weren't compared. RPBE has no dispersion term, so can put a state that dispersion binds, as it does a large adsorbed molecule, far too high. The methods' agreement is therefore also counted without it. A value “on a cluster” is a hybrid's on the slab, corrected to the named method on a cluster that is cut from it, and so isn't independent of that hybrid's."], "members": [{"member": "HF", "note": "Its own record lists a doubt. It's to the lowest product found, which is at another bond or site than the path. The path's own is +0.17 eV in r²SCAN+rVV10.", "r²SCAN+rVV10": -0.46, "HSE06-D3(BJ)": -0.31, "rev-vdW-DF2": -0.36, "RPBE": -0.11}, {"member": "H₂O", "note": "Its own record lists a doubt. It's to the lowest product found, which is at another bond or site than the path. The path's own is +1.67 eV in r²SCAN+rVV10.", "r²SCAN+rVV10": -0.13, "HSE06-D3(BJ)": -0.02, "rev-vdW-DF2": -0.05, "RPBE": 0.32}], "agreement": {"margin": 0.03, "all methods but RPBE": {"on_each_member's_sign": {"agree": 1, "disagree": 0, "too_close_to_tell": 1}, "on_each_pair's_order": {"agree": 1, "disagree": 0}}, "all methods": {"on_each_member's_sign": {"agree": 1, "disagree": 1}, "on_each_pair's_order": {"agree": 1, "disagree": 0}}, "HSE06-D3(BJ) against r²SCAN+rVV10": {"on_each_member's_sign": {"agree": 1, "disagree": 0, "too_close_to_tell": 1}, "on_each_pair's_order": {"agree": 1, "disagree": 0}, "mean_difference": 0.13, "mean_absolute_difference_as_percent_of_the_mean_size": 44.1, "mean_absolute_difference_in_changes_between_members_as_percent_of_their_mean_size": 12.1}, "rev-vdW-DF2 against r²SCAN+rVV10": {"on_each_member's_sign": {"agree": 2, "disagree": 0}, "on_each_pair's_order": {"agree": 1, "disagree": 0}, "mean_difference": 0.09, "mean_absolute_difference_as_percent_of_the_mean_size": 30.5, "mean_absolute_difference_in_changes_between_members_as_percent_of_their_mean_size": 6.1}, "RPBE against r²SCAN+rVV10": {"on_each_member's_sign": {"agree": 1, "disagree": 1}, "on_each_pair's_order": {"agree": 1, "disagree": 0}, "mean_difference": 0.4, "mean_absolute_difference_as_percent_of_the_mean_size": 135.6, "mean_absolute_difference_in_changes_between_members_as_percent_of_their_mean_size": 30.3}}}]}